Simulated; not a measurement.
{"formula": "FeGa3", "space_group": "P4_2/mnm", "property": "relaxed structure and ground state", "method": {"name": "r²SCAN", "program": "dft", "in_general": "The crystal is relaxed with density functional theory in a plane-wave PAW code, using r²SCAN, a meta-GGA functional, with spin. DFT starts from a learned potential's guess (PET-MAD or PET-OMat) where that lies near the starting structure, and from the starting structure too where the guess goes far. A few collinear magnetic orders are tried wherever a moment survives, and the relaxation keeps the starting symmetry unless such an order lowers it. All this is at 0 K, for perfectly ordered crystals, without zero-point energy, spin–orbit coupling, a Hubbard U or long-range dispersion forces.", "caveats": ["r²SCAN puts the magnetic metals Cr, Fe and Co too low in energy beside many of their compounds, so one that has been made can seem unstable, most of all where that element is among its competing phases. In our tests, the formation energies of CoSb, Co₂P, Zr₂Co, HfCo₂, FeGe, FeSi and Cr₃Si lay about 0.1 to 0.2 eV per atom above measured ones, but those of Pt's alloys with Cr or Fe (CrPt₃, FePt, FePt₃ and Fe₃Pt) lay about as far below."]}, "notes": ["r²SCAN puts the magnetic metals Cr, Fe and Co too low in energy beside many of their compounds, so one that has been made can seem unstable, most of all where that element is among its competing phases. In our tests, the formation energies of CoSb, Co₂P, Zr₂Co, HfCo₂, FeGe, FeSi and Cr₃Si lay about 0.1 to 0.2 eV per atom above measured ones, but those of Pt's alloys with Cr or Fe (CrPt₃, FePt, FePt₃ and Fe₃Pt) lay about as far below."], "structure": {"cell": {"a": 6.185, "c": 6.495}, "sites": [["Fe", "4f", 0.157, 0.157, 0], ["Ga", "4c", 0, 0.5, 0], ["Ga", "8j", 0.3447, 0.3447, 0.2637]], "relaxed_in": "r²SCAN", "starting_structure": "a measured one from the Crystallography Open Database", "before_relaxation": {"space_group": "P4_2/mnm", "cell": {"a": 6.263, "c": 6.555}, "sites": [["Fe", "4f", 0.1563, 0.1563, 0], ["Ga", "4c", 0, 0.5, 0], ["Ga", "8j", 0.3444, 0.3444, 0.262]]}}, "values": {"volume_Å3_per_atom": 15.53, "density_g_per_cm3": 7.08, "formation_energy_eV_per_atom": -0.103, "cohesive_energy_eV_per_atom": 3.4, "band_gap_eV": 0.61, "least_direct_gap_eV": 0.89, "magnetic_order": "none"}, "measured": ["Measured at an unlisted temperature: a = 6.263 Å and c = 6.555 Å (Häussermann et al., Journal of Solid State Chemistry 165, 94, 2002; COD 1534868). The relaxed volume is 3.4% smaller. In the measured cell, the relaxed fractional coordinates put every atom within 0.02 Å of its measured place."], "notes_on_the_results": {"notes": ["Relaxed FeGa₃: space group P4_2/mnm, 16 atoms in the primitive cell, 15.53 Å³ per atom, 7.08 g/cm³", "Neighbours: Fe has 8 Ga (2 at 2.33, 2 at 2.37 and 4 at 2.47 Å) and 1 Fe at 2.75 Å. Ga1 has 2 Fe at 2.33 Å (180° apart) and 8 Ga (4 at 2.80 and 4 at 2.90 Å). Ga2 has 3 Fe (1 at 2.37 and 2 at 2.47 Å) and 5 Ga (1 at 2.72, 2 at 2.80 and 2 at 2.90 Å).", "Formation energy: −0.103 eV per atom, from ferromagnetic bcc Fe (space group Im-3m) and α-Ga (space group Cmce).", "Magnetism: no moments survive from a start with parallel spins.", "Band gap (r²SCAN): 0.61 eV, indirect, from A to a point near k = (0, 0, 0.39). The least direct gap is 0.89 eV, at a point near k = (0, 0, 0.38). Here k is in the reciprocal axes of the conventional cell."]}, "run_times": {"this_calculation": ["r²SCAN single point, 3 runs (16 atoms): from 30 s (150 k-points) to 5.2 min (36 k-points, spin-polarised) on 4 vCPUs (Intel Xeon), summing to 6.5 min.", "r²SCAN relaxation (16 atoms, 5×5×5 k-mesh, 5 steps): 16 s on 16 vCPUs (AMD EPYC).", "r²SCAN single point with band energies (16 atoms, 5×5×5 k-mesh, bands at 59 k-points): 7 s on 16 vCPUs (AMD EPYC).", "r²SCAN single point with band energies, 2 runs (16 atoms, 5×5×5 k-mesh): 28 s (bands at 10 k-points) and 35 s (bands at 6 k-points) on 4 vCPUs (Intel Xeon).", "Together these used 36 vCPU-minutes."]}}